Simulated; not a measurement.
{"formula": "Cu2MgSiS4", "space_group": "I-42m", "property": "quasiparticle band gap", "method": {"name": "G₀W₀ from r²SCAN with the DFT code's correction for the incomplete basis, without phonons or spin–orbit coupling, but for the values that name the coupling", "program": "The DFT code, with the basis correction from", "known_error": "In our tests on 40 compounds of Cu, G₀W₀ from r²SCAN with the basis correction and the self-energy's diagonal alone missed 26 measured band gaps by 0.3 eV on average (by 14% in the median) and by 0.8 at worst, and was too wide in 6 and too narrow in 20. It lay from 0.19 eV below to 0.78 eV above the 14 measured optical gaps, which excitons can lower, and differed from them by 7% in the median. Spin–orbit coupling was included in those tests."}, "notes": ["For the gap with spin–orbit coupling, each band edge is moved as the coupling moves it in r²SCAN.", "Excitons absorb light below this gap: by some tens of meV in a covalent semiconductor, by up to several tenths of an eV in an oxide, and by 1 to 4 eV where molecular ions or separate groups, such as NO₂⁻ or VO₄³⁻, hold them."], "structure": {"cell": {"a": 5.391, "c": 10.228}, "sites": [["Cu", "4d", 0, 0.5, 0.25], ["Mg", "2a", 0, 0, 0], ["Si", "2b", 0, 0, 0.5], ["S", "8i", 0.2249, 0.2249, 0.3742]], "relaxed_in": "r²SCAN", "starting_structure": "a calculated one from the Open Quantum Materials Database"}, "values": {"band_gap_eV": 3.13, "gap_type": "direct", "valence_top_at": "Γ", "conduction_bottom_at": "Γ", "least_direct_gap_eV": 3.13, "numerical_error_eV": 0.25, "quasiparticle_weight_at_valence_top": 0.72, "quasiparticle_weight_at_conduction_bottom": 0.8, "gap_between_the_same_states_in_r²SCAN_eV": 2.12, "gap_between_the_same_states_with_bare_exchange_eV": 11.9, "band_gap_with_spin_orbit_eV": 3.11, "least_direct_gap_with_spin_orbit_eV": 3.11}, "measured": ["Measured on Cu2MgSiS4 (orthorhombic, Pmn21): band gap 3.2 eV.", "Measured on MgCu2SiS4 (Pmn21): band gap 3.2 eV (powder, UV/Vis/NIR diffuse reflectance).", "Measured on MgCu2SiS4 (Pmn21): optical gap 3.2 eV (at an unstated temperature, by diffuse reflectance)."], "ground_state": {"method": "r²SCAN", "program": "dft", "energy_above_hull_meV_per_atom": 3, "band_gap_eV": 2.12, "magnetic_order": "none"}, "notes_on_the_results": {"notes": ["On 32 k-points, with the screening and the empty bands cut off at 100 eV, G₀W₀'s gap is an unconverged 2.58 eV between the final edge states. Extrapolating the mesh, from 16 and 32 points, changes that by +0.04 eV. The DFT code's own correction for the incomplete basis, taken from two further runs on that finer mesh, one without it and one with it and with the program's own choice of bands and screening cutoff, changes it by +0.51 eV. The numerical error is about ±0.25 eV, mostly from the basis. The basis's share of that error isn't measured for this crystal, but is taken as 40% of the correction, and at least 0.25 eV.", "The compact d levels of Cu converge very slowly with the basis in GW, so where they form a band edge, the gap rests on the DFT code's correction for that basis, and may be off by a few tenths of an eV.", "As is usual, this G₀W₀ takes only the self-energy's diagonal, and linearises the quasiparticle equation. The weights Z are from the runs without the basis correction.", "The DFT code gives the quasiparticle levels and their correction for the basis, and our own scripts extrapolate them in k-points and interpolate them onto a denser mesh of k-points."]}, "run_times": {"this_property": ["G₀W₀@r²SCAN quasiparticle energies with their ground state, 2 runs (8 atoms, 376 bands, 100 eV screening cutoff): 13 s (16 k-points) and 20 s (32 k-points) on 4 vCPUs.", "r²SCAN single point with band energies (8 atoms, 75 k-points, bands at 6 k-points): 7 s on 4 vCPUs (AMD EPYC).", "G₀W₀@r²SCAN quasiparticle energies without the basis correction, with their ground state (8 atoms, 32 k-points, 376 bands, 100 eV screening cutoff): 19 s on 4 vCPUs (Intel Xeon).", "G₀W₀@r²SCAN quasiparticle energies with the basis correction, with their ground state (8 atoms, 32 k-points, 246 bands, 101 eV screening cutoff): 19 s on 4 vCPUs (Intel Xeon).", "r²SCAN+SOC single point with band energies (8 atoms, 75 k-points, with a search for the band edges over many further k-points): 12 s on 16 vCPUs (AMD EPYC).", "Together these used 8.4 vCPU-minutes."]}}